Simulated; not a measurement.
{"title": "HCl breaking the Si–N back bond (to *N) of (*N)₂(*NH)SiCl, on β-Si₃N₄(0001) with 6.0 NH₂ and 6.0 NH per nm²", "sort": "cleavage of a back bond", "process": "chemical etching, by neutral molecules or atoms in a vacuum, with no ions, light or solvent", "equation": "(*N)₂(*NH)SiCl + HCl(g) → (*N)(*NH)SiCl₂ + *NH", "notation": "A star marks an atom that is bound to the rest of the solid, a dot a dangling bond, and (g) one molecule or atom in the gas.", "surface": "β-Si₃N₄(0001) with 6.0 NH₂ and 6.0 NH per nm². On the reacting Si atom, Cl took the place of NH₂.", "molecules": ["HCl, hydrogen chloride"], "series": [{"series": "A molecule breaks one of a surface atom's bonds (the proton's relay: none; the surface: β-Si₃N₄(0001) with 6.0 NH₂ and 6.0 NH per nm²; the site: 1; the bond: to *N (a back bond); the atom's end groups: Cl; the atom's bonds to the solid: 3)", "what_changes": "the etchant", "here": "HCl"}, {"series": "A molecule breaks one of a surface atom's bonds (the etchant: HCl; the surface: β-Si₃N₄(0001) with 6.0 NH₂ and 6.0 NH per nm²; the site: 1; the bond: to *N (a back bond); the atom's end groups: Cl; the atom's bonds to the solid: 3)", "what_changes": "the proton's relay", "here": "none"}, {"series": "A molecule breaks one of a surface atom's bonds (the etchant: HCl; the proton's relay: none; the surface: β-Si₃N₄(0001) with 6.0 NH₂ and 6.0 NH per nm²; the site: 1; the atom's end groups: Cl; the atom's bonds to the solid: 3; the kind of bond: one to the solid)", "what_changes": "the bond", "here": "to *N (a back bond)"}, {"series": "A molecule breaks one of a surface atom's bonds (the etchant: HCl; the proton's relay: none; the surface: β-Si₃N₄(0001) with 6.0 NH₂ and 6.0 NH per nm²; the site: 1; the bond: to *N (a back bond); the atom's bonds to the solid: 3)", "what_changes": "the atom's end groups", "here": "Cl"}, {"series": "A molecule breaks one of a surface atom's bonds (the etchant: HCl; the proton's relay: none; the atom's end groups: Cl; the atom's bonds to the solid: 3; the kind of bond: one to the solid)", "what_changes": "the surface and its site, and where an atom has unlike bonds the one that breaks", "here": "β-Si₃N₄(0001) with 6.0 NH₂ and 6.0 NH per nm²; site 1; (*N)₂(*NH)SiCl; bond to *N (a back bond)"}, {"series": "A molecule breaks one of a surface atom's bonds (the etchant: HCl; the proton's relay: none; the surface: β-Si₃N₄(0001) with 6.0 NH₂ and 6.0 NH per nm²; the site: 1; the atom's end groups at first: Cl; the kind of bond: one to the solid; the earlier steps' gas: HCl)", "what_changes": "the number of earlier steps on that atom, and where an atom has unlike bonds the one that breaks", "here": "0, (*N)₂(*NH)SiCl, bond to *N (a back bond)"}, {"series": "A molecule breaks one of a surface atom's bonds (the etchant: HX; the proton's relay: none; the surface: β-Si₃N₄(0001) with 6.0 NH₂ and 6.0 NH per nm²; the site: 1; the bond: to *N (a back bond); the atom's end groups: X; the atom's bonds to the solid: 3)", "what_changes": "the halogen X", "here": "Cl"}], "method": {"slab": "The slab was cut from the bulk crystal, with five atomic planes. Its lowest layers are held at the bulk's places, and their cut bonds are capped with H. Its top was annealed with the learned potential PET-MAD-S 1.6, and r²SCAN+rVV10 then chose among several forms. For this record DFT relaxed all but the 60 held atoms of the slab's 157 (Si₄₅N₆₈H₄₃Cl), in a periodic cell of 13.16 by 13.16 Å at 120° (1.50 nm²) that is 25 Å high. The cell's sides and the held atoms' places were set beforehand, with our DFT code, another plane-wave PAW code.", "dft": "Plane-wave PAW DFT in VASP 6.6.1, with a cutoff of 500 eV, the Γ point alone, Gaussian smearing of 0.01 eV and a dipole correction. Each gas is one molecule in a box, at the same cutoff. The PAW datasets are VASP's Cl_h, H_GW, N_GW_new and Si, whose projectors are applied in real space on slabs. Structures were converged on r²SCAN+rVV10's own forces, to 0.03 eV/Å unless a doubt says otherwise, by our optimiser, in which a learned potential only chooses the next point. A few later relaxations took BFGS steps instead. Each energy is then a single point from a fresh start, with its total moment held at a whole number. Where a closed shell on a slab had orbitals that polarise easily, or a narrow gap, a start with opposed moments was tried too, and a triplet if that won, if the gap was narrow or, in r²SCAN+rVV10, if one atom had filled and empty levels close together. A molecule with a small gap was tried at other total moments. Other methods began from r²SCAN+rVV10's moments, and on a slab kept an open shell's total. The lowest state is given, and that search can miss a lower one. The values in HSE06-D3(BJ), rev-vdW-DF2 and RPBE are such single points on r²SCAN+rVV10's structures, and not those methods' own minima or saddles. RPBE has no dispersion term, so can put a state that dispersion binds, as it does a large adsorbed molecule, far too high. Short launches in RPBE start each run, seed its spins, and print the charges of r²SCAN+rVV10's orbitals, which they then hold still. Their energies and forces, of which VASP can warn, aren't used. HSE06's exact exchange is on VASP's coarser grid (PRECFOCK = Fast), which by an estimate puts about 1% of such cases off by 0.02 to 0.05 eV, or over 10% of a small value.", "search": "Paths were searched with the potential PET-MAD (PET-MAD-S 1.6, learned from r²SCAN without spin), with D3(BJ) added. From 2 choices of reacting atoms it relaxed 152 poses with the bonds half made, tried to climb from 2 of them to saddles, and drove the bonds from 42 other starts, and found 1 path. One of the lowest paths was then tried in DFT. Each saddle has a negative curvature in DFT, and was followed down on both sides. A lower path, or another reaction altogether, may exist. Any barrier between the gas and the path's start wasn't searched for in DFT. Beside those counts, a second search from 22 new starts, with another learned potential, offered DFT no further path. The lowest product was also sought by a second search, from new starts. Adsorbed forms were then sought again, by 228 relaxations on PET-MAD, this time also keeping those in which a proton passes to a base. Some began on the nearby NH₂ groups, which was only tried for hydrogen halides. DFT relaxed 4 of the new forms, which gave the adsorbed complex.", "clusters": "A value “on a cluster” is the slab's in HSE06-D3(BJ), plus the named method's less HSE06-D3(BJ)'s on H19Cl2N7Si5, which is cut from each structure around the reacting atoms, with H on its 14 cut bonds. A gas is its own cluster. Those runs are PySCF's, all-electron and scalar-relativistic (X2C), with density fitting and no counterpoise correction. The functionals are in x2c-TZVPPall with added diffuse functions, and the VV10 and rVV10 terms are evaluated on densities that were converged without them. Whatever the cluster leaves out, such as most of a molecule's binding by dispersion, stays the hybrid's. As a test of the cut, the change from r²SCAN+rVV10 to HSE06-D3(BJ) in the reaction energy differs by 0.00 eV between cluster and slab, or 0% of that value. In six steps of deposition, ωB97M-V's values on a cluster lay a mean 0.07 eV (6%) from its values on the whole slab in our DFT code, mostly binding more, and 0.19 eV (25%) for one adsorption.", "zero_point_terms": "They are harmonic, from the vibrations of 10 atoms at and around the reacting bonds, with all the others held. DFT's are from central differences of 0.03 Å, which soften the turning of an X–H, so that a free H₂'s or HF's reads up to about 200i cm⁻¹. "}, "known_errors": ["Where 17 saddles from the same search were set against experiments, mostly for small molecules on silicon and metals, r²SCAN+rVV10's energy from the gas was off by 0.38 eV on average (70% of their mean size), and too low in 16. Against seven measured activation energies of eliminations from silanes, halodisilanes and germanes in the gas, r²SCAN+rVV10 with zero-point terms was off by 0.18 eV on average (8%), and missed our mark on the changes between like reactions (0.28 eV off, or about 100% of their mean size). On those molecules ωB97M-V (7%) and CCSD(T) (5%) met our marks. The highest step of one atom's removal didn't predict the measured activation energies of eight whole etches of Si and SiO₂, and missed our mark. Three of those, all by halogens or their atoms, had a stage for which no path to a stable product was found, and the other five were off by 0.8 eV on average (about 80%). These checks, and any counts of repeated searches, are from calculations in our DFT code, another code. The quickest 26 of 28 steps that were searched afresh in both codes had the same sort of outcome, though in one a search found only a part of the path. Their r²SCAN+rVV10 barriers and other energies differed by a mean 0.018 eV (under 2%), and by at most 0.05 eV but for two reaction energies (0.13 and 0.28 eV), whose searches probably found different products. The other 2 weren't compared.", "In a random 44 steps with a whole barrier, a harder search from another seed moved that by a mean 0.04 eV (3%), and lowered no highest saddle by over 0.05 eV, but in two it found only a barrier 0.3 or 0.5 eV (5 or 48%) higher. Of eight with a partial or stray path, it lowered one by 1.05 eV (75% of those barriers' mean). Of 11 with no barrier, it gave a saddle in one. ", "Energies are electronic ones, extrapolated to no smearing, with no zero-point, thermal or entropy terms and no spin–orbit coupling. They hold for this slab and coverage, and the slab's size wasn't varied for this case.", "A lower adsorbed form may still lie nearby. "], "doubts": ["The crystal's own narrow channels run straight through the slab, to its held back.", "Some of these results are doubtful; see the notes after them."], "reacting_bonds": {"mechanism_searched": "The reacting Si atom gains Cl, and the N atom from which it parts gains H.", "site_and_mechanism": "directly", "bonds_to_form": ["Si85–Cl158", "N94–H159"], "bonds_to_break": ["Cl158–H159", "Si85–N94"]}, "outcome": "Two saddles were found on the path.", "values": [{"quantity": "barrier, for a part of the step", "definition": "The energy of saddle 2 less that of the adsorbed complex. It's the path's largest rise from a minimum to a later saddle. The path itself starts 0.73 eV above the latter, and no barrier between those two was calculated.", "eV": {"r²SCAN+rVV10": 3.09, "HSE06-D3(BJ)": 3.16, "rev-vdW-DF2": 2.93, "RPBE": 3.17, "ωB97M-V on a cluster": 3.14}, "agreement": "The slab's 3 methods with dispersion span 0.23 eV, or 7% of r²SCAN+rVV10's value.", "zero_point_term_to_add_eV": {"r²SCAN+rVV10": -0.02}}, {"quantity": "saddle's energy from the gas, for a part of the step", "definition": "The energy of saddle 2 less that of the reactants apart. It's negative where the saddle lies below the gas's level.", "eV": {"r²SCAN+rVV10": 1.98, "HSE06-D3(BJ)": 2.02, "rev-vdW-DF2": 1.89, "RPBE": 2.56, "ωB97M-V on a cluster": 2.11}, "agreement": "The slab's 3 methods with dispersion agree on the sign, and span 0.13 eV, or 7% of r²SCAN+rVV10's value. RPBE, without dispersion, has the same sign as r²SCAN+rVV10.", "zero_point_term_to_add_eV": {"r²SCAN+rVV10": 0.12}}, {"quantity": "reverse barrier, for a part of the step", "definition": "The energy of saddle 1 less that of intermediate 1. It's the largest such rise on the way back from the path's end.", "eV": {"r²SCAN+rVV10": 0.14, "HSE06-D3(BJ)": 0.17, "rev-vdW-DF2": 0.12, "RPBE": 0.19, "ωB97M-V on a cluster": 0.23}, "agreement": "The slab's 3 methods with dispersion span 0.05 eV, or 36% of r²SCAN+rVV10's value.", "zero_point_term_to_add_eV": {"r²SCAN+rVV10": -0.13}}, {"quantity": "adsorption energy", "definition": "The energy of the adsorbed complex less that of the reactants apart. It's negative where the gas binds, and includes a proton's move to a base. Only places near the reacting sites were searched.", "eV": {"r²SCAN+rVV10": -1.11, "HSE06-D3(BJ)": -1.15, "rev-vdW-DF2": -1.04, "RPBE": -0.61, "ωB97M-V on a cluster": -1.02}, "agreement": "The slab's 3 methods with dispersion agree on the sign, and span 0.11 eV, or 10% of r²SCAN+rVV10's value. RPBE, without dispersion, has the same sign as r²SCAN+rVV10.", "zero_point_term_to_add_eV": {"r²SCAN+rVV10": 0.14}}, {"quantity": "reaction energy", "definition": "The energy of the path's end less that of the reactants apart. It's negative where the step releases energy. The product is the minimum in which this path ends, and may not be the lowest.", "eV": {"r²SCAN+rVV10": 1.91, "HSE06-D3(BJ)": 1.92, "rev-vdW-DF2": 1.81, "RPBE": 2.58, "ωB97M-V on a cluster": 2.0}, "agreement": "The slab's 3 methods with dispersion agree on the sign, and span 0.11 eV, or 6% of r²SCAN+rVV10's value. RPBE, without dispersion, has the same sign as r²SCAN+rVV10.", "zero_point_term_to_add_eV": {"r²SCAN+rVV10": 0.13}}, {"quantity": "reaction energy to the lowest product found", "definition": "The same equation's energy, to the lowest product found, which was built from another halogen's product of this step, and relaxed by DFT. No path to that product was calculated. This case's series take this value. Its route or site: directly. In it N79 is bonded to H159, Si43 and Si67; Si85 is bonded to N99, N94, Cl157 and Cl158; Cl158 is bonded to Si85; H159 is bonded to N79.", "eV": {"r²SCAN+rVV10": 0.64, "HSE06-D3(BJ)": 0.71, "rev-vdW-DF2": 0.67, "RPBE": 1.07}, "agreement": "The slab's 3 methods with dispersion agree on the sign, and span 0.07 eV, or 11% of r²SCAN+rVV10's value. RPBE, without dispersion, has the same sign as r²SCAN+rVV10."}], "notes": ["In the adsorbed complex a proton is already shared or has passed to a base, and no other bond has changed. That is the lowest state found before the highest saddle.", "Where two minima follow each other on the path, the saddle between them wasn't located. They can differ in conformation or in bonding.", "No rate is given, since the barrier or the vibrations that were calculated don't support one."], "states": {"about": "All of these are r²SCAN+rVV10's, unless a key names another method. An atom's number is its place in the cell, and a bonded neighbour is any atom within about 1.3 times the sum of the covalent radii, which at a saddle can be a mere contact. Energies count from the surface before the step, with any arriving gas far away. An imaginary wavenumber is from DFT's curvature along a direction that the optimiser's model gave, so its size is roughly a lower limit. Stiff vibrations are the harmonic ones above 1300 cm⁻¹, of the atoms around the reacting bonds alone. A slab's gap and edges are those of the whole thin slab at its k-points, surface states and underside included, so they aren't the material's own. Where a molecule has no bound empty level, its LUMO is a state of its box. The dipole is the whole cell's, and is positive where its positive end is on top. Bader's charges are from VASP's smooth valence density, in basins that critic2 found, and in tests lay up to 0.23 e from those of our DFT code (about 6% of Si's, and 10% of H's). ", "in_order": [{"state": "the surface before the step", "is": "a minimum", "lengths_Å": {"Si85–N94": 1.71}, "stiff_vibrations_per_cm": [3387], "bonded_neighbours_Å": {"Si85": "N99 1.69, N94 1.71, N79 1.72, Cl157 2.10", "N94": "Si85 1.71, Si88 1.73, Si91 1.73"}, "bader_charges_e": {"Si85": 3.05, "N94": -2.32}, "gap_eV": {"r²SCAN+rVV10": 3.91, "HSE06-D3(BJ)": 4.36}, "band_edges_from_the_vacuum_eV": {"r²SCAN+rVV10": {"highest_filled": -4.51, "lowest_empty": -0.6}, "HSE06-D3(BJ)": {"highest_filled": -5.13, "lowest_empty": -0.77}}, "dipole_e_Å": 0.53}, {"state": "the arriving gas", "is": "a molecule of HCl", "lengths_Å": {"Cl158–H159": 1.28}, "stiff_vibrations_per_cm": [2979], "bonded_neighbours_Å": {"Cl158": "H159 1.28", "H159": "Cl158 1.28"}, "bader_charges_e": {"Cl158": -0.3, "H159": 0.3}, "homo_lumo_gap_eV": {"r²SCAN+rVV10": 7.79, "HSE06-D3(BJ)": 8.3}}, {"state": "the adsorbed complex", "is": "a minimum off the path, the lowest that was found before the step's heavy atoms react, which may lie at another site", "energy_eV": -1.11, "lengths_Å": {"Cl158–H159": 1.9, "H159–N150": 1.08, "H159–Si93": 2.5}, "stiff_vibrations_per_cm": [2379, 3366], "bonded_neighbours_Å": {"Si93": "N103 1.69, N96 1.70, N78 1.72, N150 1.82", "N150": "H153 1.02, H156 1.04, H159 1.08, Si93 1.82", "Cl158": "none", "H159": "N150 1.08"}, "bader_charges_e": {"Si93": 3.09, "N150": -1.58, "Cl158": -0.79, "H159": 0.53, "sum over the atoms from the gas": -0.26}, "gap_eV": {"r²SCAN+rVV10": 4.44, "HSE06-D3(BJ)": 4.98}, "dipole_e_Å": -0.35, "other_bonds_since_the_reactants": "N150–H159 formed"}, {"state": "the path's start", "is": "a minimum", "energy_eV": -0.38, "lengths_Å": {"Si85–Cl158": 4.47, "N94–H159": 3.14, "Cl158–H159": 1.31, "Si85–N94": 1.7}, "stiff_vibrations_per_cm": [2516, 3366], "bonded_neighbours_Å": {"Si85": "N99 1.69, N94 1.70, N79 1.72, Cl157 2.13", "N94": "Si85 1.70, Si88 1.73, Si91 1.74", "Cl158": "H159 1.31", "H159": "Cl158 1.31"}, "bader_charges_e": {"Si85": 3.05, "N94": -2.32, "Cl158": -0.4, "H159": 0.36, "sum over the atoms from the gas": -0.04}, "gap_eV": {"r²SCAN+rVV10": 4.02, "HSE06-D3(BJ)": 4.5}, "dipole_e_Å": 0.28}, {"state": "saddle 1", "is": "a saddle", "energy_eV": -0.1, "lengths_Å": {"Si85–Cl158": 3.83, "N94–H159": 1.43, "Cl158–H159": 1.53, "Si85–N94": 1.78}, "angles_deg": {"H159–Cl158–Si85": 25, "N94–Si85–Cl158": 48, "Cl158–H159–N94": 176, "Si85–N94–H159": 103}, "imaginary_wavenumber_per_cm": 683, "stiff_vibrations_per_cm": [3362], "bonded_neighbours_Å": {"Si85": "N99 1.69, N79 1.72, N94 1.78, Cl157 2.07", "N94": "Si85 1.78, Si88 1.80, Si91 1.80", "Cl158": "H159 1.53", "H159": "Cl158 1.53"}, "bader_charges_e": {"Si85": 3.04, "N94": -2.18, "Cl158": -0.6, "H159": 0.42, "sum over the atoms from the gas": -0.18}, "gap_eV": {"r²SCAN+rVV10": 4.32, "HSE06-D3(BJ)": 4.81}, "dipole_e_Å": -0.09}, {"state": "intermediate 1", "is": "a minimum", "energy_eV": -0.25, "lengths_Å": {"Si85–Cl158": 4.07, "N94–H159": 1.09, "Cl158–H159": 2.05, "Si85–N94": 1.82}, "stiff_vibrations_per_cm": [1308, 2394, 3342], "bonded_neighbours_Å": {"Si85": "N99 1.68, N79 1.71, N94 1.82, Cl157 2.05", "N94": "H159 1.09, Si85 1.82, Si88 1.84, Si91 1.85", "Cl158": "none", "H159": "N94 1.09"}, "bader_charges_e": {"Si85": 3.04, "N94": -2.12, "Cl158": -0.78, "H159": 0.51, "sum over the atoms from the gas": -0.27}, "gap_eV": {"r²SCAN+rVV10": 4.54, "HSE06-D3(BJ)": 5.02}, "dipole_e_Å": -0.58}, {"state": "intermediate 2", "is": "a minimum", "energy_eV": 1.56, "lengths_Å": {"Si85–Cl158": 5.34, "N94–H159": 1.01, "Cl158–H159": 6.63, "Si85–N94": 3.08}, "other_bonds_since_the_reactants": "Si85–N103 formed"}, {"state": "saddle 2", "is": "a saddle", "energy_eV": 1.98, "lengths_Å": {"Si85–Cl158": 2.74, "N94–H159": 1.0, "Cl158–H159": 3.99, "Si85–N94": 3.21}, "angles_deg": {"H159–Cl158–Si85": 37, "N94–Si85–Cl158": 113, "Cl158–H159–N94": 169, "Si85–N94–H159": 34}, "stiff_vibrations_per_cm": [3487, 3618], "bonded_neighbours_Å": {"Si85": "N99 1.71, N79 1.75, N103 1.96, Cl157 2.14", "N94": "H159 1.00, Si91 1.69, Si88 1.71", "Cl158": "none", "H159": "N94 1.00"}, "bader_charges_e": {"Si85": 2.91, "N94": -2.0, "Cl158": -0.74, "H159": 0.44, "sum over the atoms from the gas": -0.29}, "gap_eV": {"r²SCAN+rVV10": 3.91, "HSE06-D3(BJ)": 4.66}, "dipole_e_Å": 0.02, "other_bonds_since_the_reactants": "Si85–N103 formed"}, {"state": "the path's end", "is": "a minimum", "energy_eV": 1.91, "lengths_Å": {"Si85–Cl158": 2.36, "N94–H159": 1.01, "Cl158–H159": 4.21, "Si85–N94": 3.21}, "stiff_vibrations_per_cm": [3489, 3603], "bonded_neighbours_Å": {"Si85": "N99 1.74, N79 1.81, N103 2.00, Cl157 2.15, Cl158 2.36", "N94": "H159 1.01, Si91 1.69, Si88 1.70", "Cl158": "Si85 2.36", "H159": "N94 1.01"}, "bader_charges_e": {"Si85": 2.92, "N94": -2.02, "Cl158": -0.75, "H159": 0.45, "sum over the atoms from the gas": -0.29}, "gap_eV": {"r²SCAN+rVV10": 3.97, "HSE06-D3(BJ)": 4.58}, "dipole_e_Å": 0.21, "other_bonds_since_the_reactants": "Si85–N103 formed"}]}, "structures": {"about": "Positions in Å of the reacting groups and the atoms that hold them, with the vacuum along +z. The minima and saddles are r²SCAN+rVV10's. The slab is periodic in its plane, so two bonded atoms may be printed a cell apart.", "the path's start": "N79 1.96 1.38 11.56; Si85 1.52 2.26 12.96; Si88 3.90 4.04 13.02; Si91 1.13 5.18 13.02; N94 2.19 3.81 13.16; N99 -0.16 2.42 12.94; N103 2.17 -1.08 12.92; Cl157 2.01 1.28 14.79; Cl158 2.19 3.85 17.09; H159 2.10 2.91 16.17", "saddle 1": "N79 1.97 1.39 11.57; Si85 1.51 2.21 13.02; Si88 3.95 4.05 13.05; Si91 1.10 5.21 13.05; N94 2.19 3.81 13.37; N99 -0.15 2.45 12.94; N103 2.19 -1.11 12.89; Cl157 1.97 1.16 14.74; Cl158 2.21 4.01 16.32; H159 2.19 3.85 14.80", "saddle 2": "N79 1.90 1.23 11.56; Si85 1.22 1.00 13.15; Si88 3.96 4.11 13.03; Si91 1.13 5.25 13.06; N94 2.27 4.03 13.26; N99 -0.12 2.05 13.00; N103 1.91 -0.83 13.00; Cl157 2.60 1.42 14.73; Cl158 0.09 0.16 15.50; H159 1.96 3.23 13.79", "the path's end": "N79 1.86 1.23 11.60; Si85 1.17 0.97 13.25; Si88 3.95 4.12 13.00; Si91 1.13 5.25 13.05; N94 2.26 3.99 13.16; N99 -0.11 2.12 12.98; N103 1.94 -0.86 13.00; Cl157 2.64 1.48 14.73; Cl158 0.14 0.17 15.21; H159 1.91 3.13 12.78"}, "notes_on_the_results": {"doubts": ["Si85–N94 parted between intermediate 1 and intermediate 2, where no saddle was located, so the saddles given are those of other parts of the step.", "The path's start lies 0.73 eV above the adsorbed complex. No path up to it was converged, so a higher saddle may lie there.", "Intermediate 2 lies 1.81 eV above intermediate 1. No path up to it was converged, so a higher saddle may lie there."]}, "run_times": ["search for the lowest product with the learned potential PET-MAD and D3(BJ) (159 atoms): 699 s on 16 vCPUs (Intel Xeon).", "search for the step's paths with the learned potential PET-MAD and D3(BJ) (159 atoms): 7,797 s on 16 vCPUs (Intel Xeon).", "starts for a second search with the learned potential PET-MAD and D3(BJ) (159 atoms): 445 s on 8 vCPUs (AMD EPYC).", "searches for saddles and their ends with a learned potential, and not DFT (159 atoms): 192 s on one shared H100.", "first guesses at the step's saddles with the learned potential PET-MAD and D3(BJ) (159 atoms): 431 s on 16 vCPUs (AMD EPYC).", "relaxations with a learned potential, and not DFT (159 atoms): 53 s on one shared H100.", "checks of the proposed structures with the learned potential PET-MAD and D3(BJ) (159 atoms): 33 s on 8 vCPUs (AMD EPYC).", "search for adsorbed complexes with the learned potential PET-MAD and D3(BJ), 2 runs (159 atoms): 604 to 1,152 s each on 16 vCPUs (Intel Xeon).", "single points of a molecule or a capped cluster in HSE06-D3(BJ), ωB97M-V, r²SCAN+rVV10, in a triple-zeta basis, in PySCF, 7 runs (31 to 33 atoms): 319 to 518 s each on 16 vCPUs (AMD EPYC, Intel Xeon).", "single points of a molecule or a capped cluster in HSE06-D3(BJ), ωB97M-V, r²SCAN+rVV10, in a triple-zeta basis, in PySCF (2 atoms): 6 s on 8 vCPUs (AMD EPYC)."]}